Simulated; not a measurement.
{"formula": "ZrMnSi2", "space_group": "Pbam", "property": "magnetic moments under pressure", "method": {"name": "r²SCAN, from cells of slightly less and more volume with the shape and atoms relaxed, at 0 K", "program": "dft", "known_error": "In our tests of r²SCAN on three strongly magnetic metals, the net moment's fall with pressure was within 12% of the measured one in two of them, but three times too small in YFe₂, and in 29 crystals whose d ln m/d ln V was 1 or more, another meta-GGA found no magnetic order in half, and typically differed by a factor of two in the rest."}, "notes": ["The remaining notes are on the crystal's structure and ground state.", "r²SCAN can give a metal moments that are too large, or that the real one lacks, and can choose the wrong order."], "caution": "The crystal's structure or ground state is in some doubt; see the notes after the results.", "values": {"log_moment_slope_with_log_volume": 2.2, "hydrostatic_bulk_modulus_GPa": 135}, "structure": {"cell": {"a": 9.148, "b": 9.911, "c": 7.875}, "sites": [["Zr", "4g", 0.1674, 0.1795, 0], ["Zr", "8i", 0.1736, 0.4525, 0.2468], ["Mn", "4e", 0, 0, 0.2428], ["Mn", "8i", 0.0859, 0.7505, 0.2532], ["Si", "4g", 0.0395, 0.6179, 0], ["Si", "4g", 0.125, 0.8932, 0], ["Si", "4h", 0.0361, 0.6168, 0.5], ["Si", "4h", 0.1054, 0.9049, 0.5], ["Si", "8i", 0.1619, 0.1799, 0.3505]], "relaxed_in": "r²SCAN", "starting_structure": "a calculated one from the Materials Project"}, "ground_state": {"method": "r²SCAN", "program": "dft", "energy_above_hull_meV_per_atom": 8, "magnetic_order": "antiferromagnetic"}, "notes_on_the_results": {"notes": ["With 2% less and more volume (steps of 0.02 in ln V), and the shape and atoms relaxed, in the same magnetic order, the pressure changes by +2.83 and −2.57 GPa, which is a bulk modulus of 135 GPa. Each 1% of volume changes a by 0.40%, b by 0.36% and c by 0.24%.", "The integral of the spin density's size, which is 0.73 μB per atom, changes by −4.43% when squeezed and by +4.39% when stretched, so d ln m/d ln V is 2.20.", "The remaining notes are on the crystal's structure and ground state.", "In its magnetic order, a distortion shifts atoms by up to 0.02 Å, which is averaged out in the structure that is given."]}, "run_times": {"this_property": ["r²SCAN relaxation in a fixed cell, 6 runs (96 atoms, 72 k-points, spin-polarised): from 8.8 min (4 steps) to 28 min (5 steps) on 16 vCPUs, summing to 1.8 h."]}}